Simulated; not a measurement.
{"formula": "CdH10C8O12", "space_group": "P-1", "property": "electric field gradients and quadrupole couplings", "method": {"name": "r²SCAN+rVV10", "program": "dft", "known_error": "In our tests on 74 crystals, 83 quadrupole couplings of various elements lay typically 10% from the measured ones, and within 25% four times in five, though small ones can be far off."}, "notes": ["The gradients are for atoms at rest. Vzz is the tensor's principal value of largest size. A coupling is the size of eQVzz/h, for the isotope's tabulated quadrupole moment Q (Stone, IAEA, INDC(NDS)-0833, 2021). A site's number counts its element's sites in the structure's order.", "Our tests had no ²H. Where water or a CH₃, NH₃ or NH₄ group turns, a measured coupling is an average, and can be far smaller.", "The remaining notes are on the crystal's structure and ground state.", "The gap in r²SCAN+rVV10 is typically 20 to 30% too narrow, by our tests."], "caution": "Some of these results are doubtful; see the notes after them.", "structure": {"cell": {"a": 5.068, "b": 7.421, "c": 8.93, "alpha": 65.31, "beta": 77.41, "gamma": 75.08}, "sites": [["Cd", "1a", 0, 0, 0], ["H", "1b", 0, 0, 0.5], ["H", "1g", 0, 0.5, 0.5], ["H", "2i", 0.0888, 0.3935, 0.8634], ["H", "2i", 0.1863, 0.3035, 0.0394], ["H", "2i", 0.2453, 0.8157, 0.2889], ["H", "2i", 0.4709, 0.7629, 0.1517], ["C", "2i", 0.3211, 0.3138, 0.2885], ["C", "2i", 0.3662, 0.3311, 0.4389], ["C", "2i", 0.3688, 0.8002, 0.5623], ["C", "2i", 0.4095, 0.8242, 0.709], ["O", "2i", 0.1342, 0.3759, 0.1996], ["O", "2i", 0.1994, 0.2734, 0.9392], ["O", "2i", 0.1818, 0.8765, 0.4659], ["O", "2i", 0.228, 0.4145, 0.5365], ["O", "2i", 0.2723, 0.7822, 0.191], ["O", "2i", 0.2849, 0.9287, 0.7892]], "relaxed_in": "r²SCAN+rVV10", "starting_structure": "a measured one from the Crystallography Open Database"}, "values": {"sites": {"Cd": {"Vzz_1e21_V_per_m2": -7.06, "asymmetry": 0.93}, "H1": {"Vzz_1e21_V_per_m2": -0.31, "asymmetry": 0.96, "isotope": "2H", "quadrupole_coupling_size_MHz": 0.022, "highest_NQR_line_MHz": 0.022}, "H2": {"Vzz_1e21_V_per_m2": -0.32, "asymmetry": 0.96, "isotope": "2H", "quadrupole_coupling_size_MHz": 0.022, "highest_NQR_line_MHz": 0.022}, "H3": {"Vzz_1e21_V_per_m2": 3.25, "asymmetry": 0.1, "isotope": "2H", "quadrupole_coupling_size_MHz": 0.225, "highest_NQR_line_MHz": 0.174}, "H4": {"Vzz_1e21_V_per_m2": 2.9, "asymmetry": 0.12, "isotope": "2H", "quadrupole_coupling_size_MHz": 0.2, "highest_NQR_line_MHz": 0.156}, "H5": {"Vzz_1e21_V_per_m2": 3.49, "asymmetry": 0.11, "isotope": "2H", "quadrupole_coupling_size_MHz": 0.241, "highest_NQR_line_MHz": 0.188}, "H6": {"Vzz_1e21_V_per_m2": 3.18, "asymmetry": 0.12, "isotope": "2H", "quadrupole_coupling_size_MHz": 0.22, "highest_NQR_line_MHz": 0.171}, "C1": {"Vzz_1e21_V_per_m2": 3.76, "asymmetry": 0.38}, "C2": {"Vzz_1e21_V_per_m2": 3.2, "asymmetry": 0.67}, "C3": {"Vzz_1e21_V_per_m2": 3.08, "asymmetry": 0.99}, "C4": {"Vzz_1e21_V_per_m2": 3.54, "asymmetry": 0.39}, "O1": {"Vzz_1e21_V_per_m2": -12.1, "asymmetry": 0.54, "Vzz_axis": "at 88° to its shortest bond (to C)", "isotope": "17O", "quadrupole_coupling_size_MHz": 7.52, "highest_NQR_line_MHz": 2.15}, "O2": {"Vzz_1e21_V_per_m2": -10.8, "asymmetry": 0.89, "Vzz_axis": "at 86° to the line to its nearest atom, an H", "isotope": "17O", "quadrupole_coupling_size_MHz": 6.67, "highest_NQR_line_MHz": 1.8}, "O3": {"Vzz_1e21_V_per_m2": 11.5, "asymmetry": 0.27, "Vzz_axis": "towards a neighbouring C", "isotope": "17O", "quadrupole_coupling_size_MHz": 7.1, "highest_NQR_line_MHz": 2.1}, "O4": {"Vzz_1e21_V_per_m2": 11.1, "asymmetry": 0.57, "Vzz_axis": "towards a neighbouring C", "isotope": "17O", "quadrupole_coupling_size_MHz": 6.86, "highest_NQR_line_MHz": 1.95}, "O5": {"Vzz_1e21_V_per_m2": -12.3, "asymmetry": 0.78, "Vzz_axis": "at 83° to the line to its nearest atom, an H", "isotope": "17O", "quadrupole_coupling_size_MHz": 7.62, "highest_NQR_line_MHz": 2.09}, "O6": {"Vzz_1e21_V_per_m2": -14.4, "asymmetry": 0.49, "Vzz_axis": "at 89° to its shortest bond (to C)", "isotope": "17O", "quadrupole_coupling_size_MHz": 8.89, "highest_NQR_line_MHz": 2.55}}}, "ground_state": {"method": "r²SCAN+rVV10", "program": "dft", "energy_above_hull_meV_per_atom": 201, "magnetic_order": "none"}, "notes_on_the_results": {"notes": ["By Löwdin's projections, O1's p orbital along the axis of Vzz holds 1.79 electrons, and the two across it 1.50 each on average; O5's p orbital along the axis of Vzz holds 1.94 electrons, and the two across it 1.60 each on average; O6's p orbital along the axis of Vzz holds 1.85 electrons, and the two across it 1.52 each on average. These counts move charge from anions to cations, so they compare only between sites with like neighbours, and to about 0.03 electron. In our tests such counts followed large changes of a gradient, but not always those of about 10%.", "Where the asymmetry is near 1, Vzz's sign and axis say little.", "The remaining notes are on the crystal's structure and ground state.", "Its volume ends 6% smaller than in the measured structure from which it began. The calculation leaves out thermal and zero-point expansion."]}, "run_times": {"this_property": ["r²SCAN+rVV10 single point with electric field gradients (31 atoms, 150 k-points): 13 s on 16 vCPUs (AMD EPYC).", "r²SCAN+rVV10 single point (31 atoms, 150 k-points): 22 s on 16 vCPUs (AMD EPYC).", "Together these used 9.3 vCPU-minutes."]}}